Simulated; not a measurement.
{"formula": "NbCoRuSn", "space_group": "F-43m", "property": "effective masses", "method": {"name": "r²SCAN without spin–orbit coupling or phonons, as the bare bands' conductivity masses, averaged over each edge's carriers at 300 K", "program": "The DFT code and BoltzTraP2 26.3.1", "known_error": "We have no test on magnets, whose masses depend strongly on the functional."}, "notes": ["The distance to the next band is the least at one k-point, among the states within 0.1 eV of the edge.", "A density-of-states mass is that of one band with both spins which would hold as many carriers.", "Spin–orbit coupling on its heavy atoms can change the masses markedly.", "Spin–orbit coupling splits a degenerate valence top, and in our tests on nine cubic crystals made the holes' density-of-states mass 1.8 times lighter.", "The moments are held in their order, which a real crystal may have lost at 300 K. Another order, even of nearly the same energy, can halve or double a heavy mass.", "The remaining notes are on the crystal's structure and ground state.", "r²SCAN puts the magnetic metals Cr, Fe and Co too low in energy beside many of their compounds, so one that has been made can seem unstable, most of all where that element is among its competing phases.", "r²SCAN can choose the wrong magnetic order, or give one to a crystal that really has none."], "caution": "Some of these results are doubtful; see the notes after them.", "structure": {"cell": {"a": 6.287}, "sites": [["Nb", "4a", 0, 0, 0], ["Co", "4c", 0.25, 0.25, 0.25], ["Ru", "4d", 0.75, 0.75, 0.75], ["Sn", "4b", 0.5, 0.5, 0.5]], "relaxed_in": "r²SCAN", "starting_structure": "a calculated one from the Open Quantum Materials Database"}, "values": {"electron_mass_mₑ": 0.38, "electron_density_of_states_mass_mₑ": 0.51, "effective_density_of_conduction_states_at_300_K_per_cm3": 9.2e+18, "conduction_bottom_at": "X", "distance_to_the_next_conduction_band_of_its_spin_eV": 0.36, "distance_to_the_conduction_bottom_of_the_other_spin_eV": 0.13, "hole_mass_mₑ": 1.4, "hole_density_of_states_mass_mₑ": 6.4, "effective_density_of_valence_states_at_300_K_per_cm3": 4.1e+20, "valence_top_at": "L", "distance_to_the_next_valence_band_of_its_spin_eV": 0.0, "distance_to_the_valence_top_of_the_other_spin_eV": 0.14}, "ground_state": {"method": "r²SCAN", "program": "dft", "energy_above_hull_meV_per_atom": 30, "magnetic_order": "ferromagnetic"}, "notes_on_the_results": {"notes": ["Two bands of one spin meet at the valence top, to within 5 meV.", "The gap of these bands, 0.18 eV, is well under HSE06's, 0.62, but HSE06 can overstate the gaps of such compounds, so either may be the nearer.", "The real crystal may be a metal, without these band edges.", "The remaining notes are on the crystal's structure and ground state.", "Calculated moments can open a gap as narrow as this crystal's in one that is really a metal, as r²SCAN's do in TaSe₂, though a real gap may also be wider."]}, "run_times": {"this_property": ["r²SCAN single point with band energies, 6 runs (4 atoms, 9×9×9 k-mesh, spin-polarised): from 7 s (bands at 35 k-points) to 65 s (bands at 320 k-points) on 4 vCPUs, summing to 3.0 min.", "BoltzTraP2, band interpolation and Boltzmann transport (4 atoms, 8 bands, 596 irreducible k-points): 41 s on 4 vCPUs (AMD EPYC).", "Together these used 15 vCPU-minutes."]}}